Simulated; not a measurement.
{"property": "capture of carriers at a defect's level", "host": "zinc-blende BAs", "formula": "BAs", "space_group": "F-43m", "defect": "Ni on a site of B", "symbol": "Ni_B", "level": "(-1/-2)", "series": ["Capture at the levels of Ni_B in zinc-blende BAs", "Capture at the (-1/-2) level of Ni_B in zinc-blende BAs, alone and with a neighbouring defect", "Capture at the (-1/-2) level of defects on a site of B in zinc-blende BAs", "Capture at the (-1/-2) level of Ni on a cation's site, in several hosts"], "method": "Every value is calculated by DFT, and not measured, in our plane-wave PAW DFT code. Each is under its method's name: the screened hybrid HSE06; DD-r²SCAN, which is r²SCAN with a share of 1/ε∞ = 0.107 of unscreened exact exchange; the middle-range hybrid HISS; or plain r²SCAN, whose gap is too narrow. The cell has 216 sites, on r²SCAN's lattice, with a shifted 2×2×2 k-mesh and smooth cutoffs centred on 360 eV (HSE06 and HISS) and 480 eV (DD-r²SCAN and r²SCAN). The defect's runs and the band edges take large frozen cores for As. Each charge's start came from a search of many sites, shapes and spins in r²SCAN and HSE06. HSE06 relaxed those starts. To find two states that a downhill path joins, one charge's structure is then given the other charge and relaxed. Each method relaxed both states at those spins, and followed each along the line through the minima, with closed shells kept unpolarised. Lower electronic states were searched for at both minima's structures, and not at the other points. The points take a looser SCF tolerance than the default, which moved a test's energy by under 0.2 meV. Where the carrier leaves its orbital on the defect, the difference of the two curves is extended as a straight line. Levels have Kumagai and Oba's correction (Phys. Rev. B 89, 195205), and count from that method's own band edges. The ions beyond the cell are added, as a second vibration that a point charge displaces, to the relaxation energies, Huang–Rhys factors, light, barriers and cross-sections. Cross-sections follow Alkauskas, Yan and Van de Walle (Phys. Rev. B 90, 075202), on each method's anharmonic curves. All take HSE06's electron–phonon coupling with the bands within 26 meV of the edge, uncorrected for the cell's charge, and a point charge's Sommerfeld factor at HSE06's harmonic mean mass. That analysis is by our own code. There is no spin–orbit coupling, dispersion term, vibrational entropy or narrowing of the gap by vibrations.", "lab_check": {"result": "This kind missed most of the marks that were set before it was compared with measurements. Only its levels passed. The figures are HSE06's, mostly for Si, Ge and GaN, and no gate oxide or silicon nitride was checked.", "levels": "Passed in HSE06 and DD-r²SCAN, and missed in the other two. 55 of 57 were found, and missed by 0.13 eV on average (10% of the gap), and by up to 0.67. DD-r²SCAN's missed by 0.13, HISS's by 0.18 and r²SCAN's by 0.28. Differences within a host missed by 0.14 eV, which is 90% of their mean size, though those over 0.2 eV had the right sign in 93% of pairs. The only three in oxides (Ga₂O₃ and ZnO) were all about 0.4 eV too shallow (34 to 71% of their depth). HSE06's gaps of GaN and AlN are 8% too narrow, and the other hybrids' 5 to 16% too wide. Oxides' gaps may be further off.", "relaxation_energies": "Missed. 20 were too large by 0.17 eV on average (53% of the measured mean), as an offset and not a factor, and the other hybrids' were larger still. In GaN about 0.07 eV of that comes from how the measured ones are defined. Changes within a host were good to 28%, and those over 0.1 eV had the right sign in 96% of pairs. Ten phonon energies were 37% too low, largely as they leave out the ions beyond the cell.", "light": "Missed. All 16 energies were too low, by 0.45 eV on average (17%; DD-r²SCAN's missed by 12% and HISS's by 11%) and by up to 1.3 in ZnO, though changes over 0.2 eV within a host all had the right sign. Ten widths in GaN were within 11% on average, but their order was unreliable.", "cross_sections": "Missed badly. 30 of 44 got a value. The 16 that release under three times their relaxation energy were off by a median factor of 10, and by up to 10⁵. The other 14 were off by a median factor of about 6,000, and by up to 10¹⁰ or more, nearly all too low, as were all 7 at attractive centres.", "barriers": "Missed. The cross-sections' own had a value for only 11, which missed by 0.02 eV on average, or as much as their size. Of the 16 classical barriers on the curves, 8 were under 0.1 eV, and the rest were 0.12 to 2.3 eV. So a high barrier or a small cross-section here doesn't show that the real capture is slow."}, "known_error": "A random sample, of 69 levels of 25 defects, was repeated in HSE06 in a cell about twice as large, at one k-point. In gaps over 2 eV the levels moved by 0.3% of the gap on average, the relaxation energies by 1.5% of their mean and the barriers by 5% of theirs. In narrower gaps those were 1.3%, 7% and 27%, the last mostly in a few cases. Cross-sections typically moved under twofold, but at worst by over 10⁵ (in Ge). By the later, fuller set of those repeats, about one in nine distances between the minima, and one in seven Huang–Rhys factors, moved by 10% or more. Searching 26 crossings in all coordinates changed their barriers by about 20% of their mean, and lowered 5 by over 0.1 eV. In a small cell, VASP's HSE06 repeated 172 sums of the two relaxation energies to 0.3% of their mean in the wider gaps, and to 0.5% in the narrower. In one more it ended in another electronic state, and was 55% higher. A barrier that rests on an extended curve is rough. Searching 47 defects again, with three times the random moves, found a state that was over 0.1 eV lower at 5 of their 154 stable charges (3%), all in oxides.", "definitions": "Q is the mass-weighted distance along the straight line from the higher charge's minimum (x = 0) to the lower's (x = 1). A charge's relaxation energy is its energy at the other's structure above its own minimum. Its phonon energy is from the cell's curvature along Q about that minimum, and its Huang–Rhys factor counts the phonons in its relaxation. A barrier on the curves is the least classical energy at which the two states meet, with the carrier at its band's edge. Tunnelling or a crossing off the line can make a real activation energy far lower, and a repulsive centre's field adds to it. Marcus's is (released − λ)²/4λ, for the mean relaxation energy λ, where the two are within twofold. A capture is inverted if it releases more than the final charge's relaxation energy. Light's energies are vertical ones, between the level and that band's edge. They're given where they lie in the gap and both charges keep the carrier on the defect, and don't show that it glows. A width is at half height, for a Gaussian. It takes one vibration along the line for all those in the cell, and so is narrower than they would give wherever soft and stiff ones both take part. A cross-section is for direct capture by many phonons alone, into one final structure, and is the coefficient over √(3kT/m), with the density-of-states mass. It leaves out capture through excited or hydrogen-like states, other vibrations, Auger capture and light, so a real one can be far larger. The carrier is taken to be in its band, though many oxides trap holes by themselves. A host's atom between the sites, with an empty site beside it, has sometimes just swung aside by about 1 Å, with its bonds whole. A small v is a vacancy.", "notes_with_values_in_HSE06_unless_they_name_another_method": ["Some of these results are doubtful; see the notes after them."], "band_gap_eV": {"HSE06": 1.82, "DD-r²SCAN": 1.88, "HISS": 2.15, "r²SCAN": 1.38}, "level_above_valence_band_eV": {"HSE06": 1.63, "DD-r²SCAN": 1.67, "HISS": 1.78, "r²SCAN": 1.37}, "distance_between_the_minima_u½Å": {"HSE06": 1.8, "DD-r²SCAN": 1.78, "HISS": 1.68, "r²SCAN": 1.72}, "longest_move_of_an_atom_Å": {"HSE06": 0.12, "DD-r²SCAN": 0.12, "HISS": 0.11, "r²SCAN": 0.11}, "states": [{"charge": -1, "net_spin_μB": 2, "structure_in_HSE06": "One Ni lies on a 4-fold site of B, with 4 As at 2.21 to 2.25 Å.", "relaxation_energy_eV": {"HSE06": 0.15, "DD-r²SCAN": 0.16, "HISS": 0.15, "r²SCAN": 0.15}, "phonon_energy_meV": {"HSE06": 20, "DD-r²SCAN": 21, "HISS": 21, "r²SCAN": 20}, "Huang_Rhys_factor": {"HSE06": 7.6, "DD-r²SCAN": 7.7, "HISS": 7.0, "r²SCAN": 7.1}}, {"charge": -2, "net_spin_μB": 1, "structure_in_HSE06": "One Ni lies on a 4-fold site of B, with 4 As at 2.20 to 2.24 Å.", "relaxation_energy_eV": {"HSE06": 0.13, "DD-r²SCAN": 0.14, "HISS": 0.13, "r²SCAN": 0.13}, "phonon_energy_meV": {"HSE06": 19, "DD-r²SCAN": 20, "HISS": 20, "r²SCAN": 20}, "Huang_Rhys_factor": {"HSE06": 6.7, "DD-r²SCAN": 7.0, "HISS": 6.3, "r²SCAN": 6.4}}], "electron_capture": {"reaction": "Ni_B(-1) + e⁻ → Ni_B(-2)", "centre": "repulsive", "energy_released_eV": {"HSE06": 0.2, "DD-r²SCAN": 0.21, "HISS": 0.36, "r²SCAN": 0.0}, "barrier_rests_on_an_extended_curve_in": "HSE06, DD-r²SCAN and HISS", "barrier_on_the_curves_eV": {"HSE06": 0.01, "DD-r²SCAN": 0.01, "HISS": 0.16, "r²SCAN": 0.03}, "Marcus's_barrier_eV": {"HSE06": 0.01, "DD-r²SCAN": 0.01, "HISS": 0.09, "r²SCAN": 0.03}, "emitted_light_eV": {"HSE06": 0.07, "DD-r²SCAN": 0.07, "HISS": 0.24}, "its_width_at_0_K_eV": {"HISS": 0.11}, "absorbed_light_that_frees_the_carrier_eV": {"HSE06": 0.35, "DD-r²SCAN": 0.37, "HISS": 0.51, "r²SCAN": 0.15}, "direct_multiphonon_cross_section_at_300_K_cm²": {"HSE06": 4.1e-17, "DD-r²SCAN": 4e-17, "HISS": 9.5e-19, "r²SCAN": 2.8e-18}, "its_range_among_the_hybrids_in_decades": 1.6, "in_HSE06": {"coupling_eV_per_u½Å": 0.01, "coupling_taken_at": "Ni_B(-2)", "Sommerfeld_factor_at_300_K": 0.016, "coefficient_at_300_K_cm³_per_s": 8.1e-10, "cross_section_cm²": {"150 K": 1.2e-17, "450 K": 6.4e-17}, "its_activation_energy_near_300_K_eV": 0.03}}, "hole_capture": {"reaction": "Ni_B(-2) + h⁺ → Ni_B(-1)", "centre": "attractive", "energy_released_eV": {"HSE06": 1.63, "DD-r²SCAN": 1.67, "HISS": 1.78, "r²SCAN": 1.37}, "barrier_rests_on_an_extended_curve_in": "HSE06, DD-r²SCAN, HISS and r²SCAN", "barrier_on_the_curves_eV": {"HSE06": "over 2.5", "DD-r²SCAN": "over 2.5", "HISS": "over 2.5", "r²SCAN": "over 2.5"}, "Marcus's_barrier_eV": {"HSE06": "over 2.5", "DD-r²SCAN": "over 2.5", "HISS": "over 2.5", "r²SCAN": "over 2.5"}, "emitted_light_eV": {"HSE06": 1.47, "DD-r²SCAN": 1.51, "HISS": 1.63, "r²SCAN": 1.23}, "its_width_at_0_K_eV": {"HSE06": 0.13, "DD-r²SCAN": 0.14, "HISS": 0.13, "r²SCAN": 0.13}, "absorbed_light_that_frees_the_carrier_eV": {"HSE06": 1.75, "DD-r²SCAN": 1.81, "HISS": 1.91}, "doubts_on_the_cross_section": "In HSE06 the capture releases over three times its relaxation energy, where one vibration gives far too little, and other routes usually take over. An attractive centre often captures much faster through its hydrogen-like states.", "direct_multiphonon_cross_section_at_300_K_cm²": {"HSE06": "under 1e-24", "DD-r²SCAN": "under 1e-24", "HISS": "under 1e-24", "r²SCAN": "under 1e-24"}, "in_HSE06": {"coupling_eV_per_u½Å": 0.03, "coupling_taken_at": "Ni_B(-2)", "Sommerfeld_factor_at_300_K": 16.0}}, "agreement_between_methods": {"the_level_lies": {"in the gap's upper half": "HSE06, DD-r²SCAN, HISS and r²SCAN"}, "the_lower_barrier_on_the_curves_is": {"the electron's": "HSE06, DD-r²SCAN, HISS and r²SCAN"}, "the_electron's_capture_is": {"inverted": "HSE06, DD-r²SCAN and HISS", "not inverted": "r²SCAN"}, "the_hole's_capture_is": {"inverted": "HSE06, DD-r²SCAN, HISS and r²SCAN"}, "range_of_λ_among_the_hybrids_as_percent_of_its_mean": 8}, "atoms_in_HSE06": {"orbital_that_takes_the_carrier": "By Löwdin's projections at x = 0.5 and one k-point, which can make like atoms differ, it has 54% on Ni1 (mostly d), 15% on As4 (mostly p) and 5% on As1 (mostly p), and 3% on the half of the atoms that is furthest from the defect.", "bonds_and_near_distances_that_change_most_Å_from_-1_to_-2": ["As4–Ni1 2.251 → 2.198", "B2–As1 2.060 → 2.039", "B1–As2 2.059 → 2.039", "B3–As5 2.058 → 2.041", "B4–As6 2.058 → 2.041", "As2–Ni1 2.214 → 2.197"], "columns": "atom | place at x = 0, in Å from the defect's middle | move to x = 1, in Å | moments at x = 0 and 1, in μB", "nearest_atoms": ["Ni1 | 0.00 0.00 0.00 | 0.07 -0.07 -0.07 | 1.23 0.79", "As1 | -1.35 -1.35 1.12 | 0.03 0.08 0.01 | 0.07 0.01", "As2 | 1.35 1.35 1.12 | -0.08 -0.03 0.01 | 0.07 0.01", "As3 | -1.25 1.24 -1.40 | 0.02 -0.02 0.03 | 0.11 0.04", "As4 | 1.24 -1.25 -1.40 | 0.03 -0.03 -0.06 | 0.11 0.01", "B1 | 0.03 2.43 2.27 | 0.00 0.01 0.02 | 0.02 0.00", "B2 | -2.43 -0.03 2.27 | -0.01 0.00 0.02 | 0.02 0.00", "B3 | 2.41 -0.01 -2.56 | 0.02 -0.02 -0.03 | 0.01 0.00", "B4 | 0.01 -2.41 -2.56 | 0.02 -0.02 -0.03 | 0.01 0.00", "As5 | 3.60 -1.19 -3.75 | 0.02 0.00 -0.02 | 0.01 0.00", "As6 | 1.19 -3.60 -3.75 | 0.00 -0.02 -0.02 | 0.01 0.00"]}, "curves_in_HSE06": {"columns": "x | Q in u½Å | the cell's energy in eV above its own minimum, of Ni_B(-1) | of Ni_B(-2). Brackets mark a point that the curve leaves out, as one charge's electrons are changing their state there or before it, and a dash one that wasn't obtained.", "points": ["-4.04 | -7.27 | 2.585 | –", "-2.95 | -5.31 | 1.395 | –", "-1.94 | -3.48 | 0.602 | –", "-0.95 | -1.71 | 0.143 | (0.372)", "0.00 | 0.00 | 0.000 | (0.128)", "0.25 | 0.45 | 0.010 | 0.076", "0.50 | 0.90 | 0.039 | 0.035", "0.75 | 1.35 | 0.087 | 0.009", "1.00 | 1.80 | 0.153 | 0.000", "2.01 | 3.61 | (0.232) | 0.151", "3.00 | 5.38 | – | 0.611", "3.99 | 7.17 | – | 1.406", "5.02 | 9.03 | – | 2.604"]}, "host_crystal": {"primitive_cell_Å": ["2.3922 -2.3922 0.0000", "-2.3922 0.0000 -2.3922", "2.3922 2.3922 0.0000"], "supercell_matrix": [[-3, 0, 3], [-3, 0, -3], [-3, -6, -3]], "nearest_image_Å": 14.4, "means_over_directions_in_r²SCAN": {"optical_permittivity": 9.33, "static_permittivity": 9.39, "mean_longitudinal_optical_phonon_meV": 87}, "masses_of_one_band_and_valley_in_HSE06": {"electron": {"density_of_states": 0.35, "harmonic_mean": 0.28}, "hole": {"density_of_states": 0.47, "harmonic_mean": 0.22}}}, "notes_on_the_results": {"notes_with_values_in_HSE06_unless_they_name_another_method": ["In HSE06 the carrier changes its orbital on the defect between the minima. The curves keep to one orbital, so barriers beyond that change are less sure."]}, "run_times": ["HSE06 relaxation and search for lower electronic states in our DFT code, 3 runs (216 atoms): 73 to 80 s each on one H100.", "HSE06 in our DFT code: both charges' relaxations, the points of both curves, and the searches for lower electronic states (216 atoms): 504 s on one H100.", "HSE06 relaxation of the perfect supercell, and band edges in the primitive cell, in our DFT code (216 atoms): 18 s on one H100.", "HSE06 electron–phonon couplings with the band edges in our DFT code (216 atoms): 377 s on one H100.", "DD-r²SCAN in our DFT code: both charges' relaxations, the points of both curves, and the searches for lower electronic states (216 atoms): 819 s on one H100.", "DD-r²SCAN relaxation of the perfect supercell, and band edges in the primitive cell, in our DFT code (216 atoms): 16 s on one H100.", "HISS in our DFT code: both charges' relaxations, the points of both curves, and the searches for lower electronic states (216 atoms): 653 s on one H100.", "HISS relaxation of the perfect supercell, and band edges in the primitive cell, in our DFT code (216 atoms): 22 s on one H100.", "r²SCAN in our DFT code: both charges' relaxations, the points of both curves, and the searches for lower electronic states (216 atoms): 3,082 s on 32 vCPUs (AMD EPYC 9755).", "r²SCAN relaxation of the perfect supercell, and band edges in the primitive cell, in our DFT code (216 atoms): 63 s on 32 vCPUs (AMD EPYC 9755)."]}